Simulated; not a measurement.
{"material": "amorphous SiO₂/largely crystalline HfO₂ with an oxide layer of 75% W and 25% Pb", "family": "dipole layers between amorphous silica and largely crystalline hafnia", "design": {"dopant": "Pb", "codopant": "W", "share": 75}, "added_cations_1e14_per_cm2": {"Pb": 1.81, "W": 5.44}, "method": "Learned potentials made this structure. NEP89 quenched the two films, and PET-MAD relaxed them, and then, with every mass set to 25 u, melted the middle of the stack at 5000 K, held it at 3200 K for 4.5 ps, cooled it to 1400 K in 9 ps and then to 100 K, and relaxed it. r²SCAN in our DFT code at 500 eV (PAW, Γ point, dipole correction) then relaxed it for up to 12 steps, towards 0.12 eV/Å. Atoms tagged 0 stayed where the potentials put them, and those tagged 2 moved as one body. The undoped stacks' and crystalline oxides' values were calculated beforehand in our DFT code, with the same PAW files. A threshold shift is the vacuum step of a blank, which is the same stack with a layer of HfO₂, less this stack's.", "check_against_measurements": {"summary": "This method missed its check against measured shifts twice. At first, against the stack with no layer, only three of La, Al, Y, Mg and Sc had the right sign, where four were asked. The blank was brought in after that, and Ti, Ta, Sr and three lanthanides were tried, the last with Y standing in for them in the melt. Differences between layers were then 0.32 V off (root mean square), where 0.25 was allowed and predicting no change gives 0.44. Against the blank, ten of the 11 shifts were too negative, and two of the three measured as positive weren't reproduced. The most negative shift was about twice the largest reported for it, and for the four new elements with negative measured shifts, differences were no better than predicting none. So the check supports a large change's direction, and not its size. Most measured doses are unknown, and two values are inferred from abstracts. The other elements, and the gap, thickness and energy, are unchecked.", "properties": {"threshold shift": {"bar": "missed, with differences between layers 0.32 V off, where 0.25 was allowed and predicting no change gives 0.44, and two of three measured positive shifts not reproduced", "least_change_taken_as_resolved": "0.75 V"}}}, "limits": "There is no silicon channel, gate metal or fixed charge, and the layer was put at the interface by hand. The potentials have no explicit long-range electrostatics. PET-MAD's energies favour large dipoles more than r²SCAN's do, so it probably exaggerates differences between layers. The slab's free faces can set its gap. The melt's height is fixed by an assumed volume for each oxide, which the added thickness mostly repeats.", "zero_of_the_shifts": "The blank only adds HfO₂ to HfO₂, which should shift nothing, yet its vacuum step lies 0.26 ± 0.05 V from that of the stack with no layer, for an unknown cause. So the zero of these shifts is unsure by about that much, and those from the blank were mostly more negative than the measured ones.", "cells": 128, "threshold_shift_V": {"mean": -0.523, "standard_error": 0.065}, "added_thickness_angstrom": {"mean": 4.078, "standard_error": 0.026}, "slab_gap_r2SCAN_plus_HSE06_opening_eV": {"mean": 3.788, "standard_error": 0.052}, "energy_per_cation_from_crystalline_oxide_eV": {"mean": -0.149, "standard_error": 0.038}, "single_cells_shifts_V": [-0.15, 1.44, -0.47, -0.63, -1.06, -0.14, -0.11, 0.02, -1.03, -0.69, -2.0, -0.97, -1.28, 0.1, -0.1, 0.83, -0.97, 0.12, -0.04, -0.49, -1.61, -1.09, -0.18, -0.71, -1.19, 0.76, -0.73, -1.32, -0.57, 0.06, -1.32, -0.64, -1.35, -0.4, -1.19, -1.68, -0.09, -0.28, -1.06, -1.53, -1.39, 0.34, -1.08, -0.04, -0.46, 0.72, 0.0, 0.3, -0.06, -0.5, 0.3, 0.34, -0.3, -0.66, 0.3, -2.09, -0.48, -0.6, -0.18, -1.73, -0.29, -1.4, -0.99, 0.69, -1.77, -2.09, 0.28, 0.29, -1.04, 0.4, -0.54, 0.71, 0.01, 0.23, -1.51, -0.99, -1.26, -0.14, -0.83, -1.02, -0.76, 0.16, -1.37, -1.0, -1.61, -2.13, 0.23, -0.41, -1.62, -0.42, 0.67, 0.33, 0.19, -0.54, 0.17, 0.19, -1.84, -1.11, 0.34, -0.35, -1.07, -0.77, 0.2, -0.1, 0.09, -0.62, -1.03, -0.36, -0.1, -0.92, -0.43, -1.42, -1.82, -0.93, -0.45, -0.69, -0.61, 0.11, -0.75, 0.45, -1.48, -0.01, 0.4, -0.95, -0.86, 0.14, 0.39, -0.16], "report": "Means over 128 cells, each ± its standard error. Learned potentials melted, quenched and relaxed them, and r²SCAN relaxed their middles further.\nThreshold shift from the blank: −0.52 ± 0.07 V. Single cells scatter by 0.74 V, with quartiles of −1.05, −0.49 and +0.07 V.\nThat is a dipole of −0.19 ± 0.02 D for each added cation, counted positive where the hafnia's side is positive.\nFrom the stack with no layer, the shift would be −0.26 ± 0.07 V. The check against measurements didn't settle which zero is better.\nFormal ionic charges on the same atoms, with no electronic screening, would give +0.04 ± 0.47 V from the blank.\nIn 4 of the cells, HSE06 at fixed atoms moves the shift by −0.00 ± 0.03 V. That isn't included.\nNo measured shift was compared for Pb.\nNo measured shift was compared for W.\nPb: effective coordination number 3.6, with Pb–O bonds of 2.37 Å. Of its oxygens, 26% also bind Si and 32% Hf. Its depths have a standard deviation of 2.2 Å.\nW: effective coordination number 4.4, with W–O bonds of 1.83 Å. Of its oxygens, 13% also bind Si and 51% Hf. Its depths have a standard deviation of 1.7 Å.\nAgainst the stack with no layer, Si–O–Si bridges change by +1.4 ± 0.2 a cell, and oxygens on just one Si by −2.7 ± 0.3. Against the blank, whose HfO₂ itself opens about two bridges, they change by +3.5 ± 0.2 and −6.8 ± 0.4.\nCells with an O–O bond: 1.\nThickness added to the stack with no layer: +4.08 ± 0.03 Å. The melt was held 3.87 Å taller, by an assumed 53.4 Å³ for each added cation with its oxygen, so this thickness mostly repeats an input.\nGap of the whole slab: 3.79 ± 0.05 eV, against 5.09 in the blank. It is r²SCAN's mean of 2.77 eV, plus the 1.02 eV that HSE06 adds in 4 of the cells.\nIn r²SCAN the highest filled state lies 91% on O, with 47% in the two unmelted outer layers. In r²SCAN the lowest empty state lies 55% on W, 39% on O, with 1% in the two unmelted outer layers. A state's shares are as our DFT code divides it among the atoms, and another division would give other shares.\nEnergy to take in a cation from PbO (space group 129, relaxed in r²SCAN in VASP) and WO₃ (space group 14, relaxed in r²SCAN in VASP): −0.15 ± 0.04 eV. It includes what the fast quench leaves in the glass.\nr²SCAN's root mean square force on the melted atoms was 0.21 eV/Å before it relaxed them. The largest force left in a cell has a median of 0.11 eV/Å, and is at most 2.98.", "run_times": ["melt and quench of 2 cells with the learned potential PET-MAD, 64 runs (172 atoms): 2,232 to 5,396 s each on 4 vCPUs (AMD EPYC, Intel Xeon).", "r²SCAN relaxation in our DFT code, 128 runs (172 atoms): 120 to 1,000 s each on 16 vCPUs (AMD EPYC, Intel Xeon).", "HSE06 single point in our DFT code, 4 runs (172 atoms): 479 to 562 s each on 16 vCPUs (AMD EPYC)."]}